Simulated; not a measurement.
{"material": "Au(111) on Y₂SiO₅(−111) (X2 oxyorthosilicate structure)", "family": "metal films on oxides and halides", "design": {"metal": "Au(111)", "substrate": "Y2SiO5(-111)"}, "interface": "Au(111) on Y₂SiO₅(−111) (X2 oxyorthosilicate structure)", "metal_structure": "fcc", "model": "A clean film on a clean face, at 0 K. It is strained to a common cell with at least six of its atoms to a layer, and never to a smaller one or a multiple of that, even where the two lattices match, so it usually meets the face at many different sites. The work of adhesion is the work to part them, or twice the metal's surface energy if that is less. The contact angle follows from it by the Young–Dupré equation.", "method": "r²SCAN+rVV10 with PAW at 450 eV, in the DFT code. The learned potential PET-MAD searched for the face's reconstruction and the film's placing, and DFT relaxed the lowest that it found, with the ceramic's lower half held and the film's outer layers rigid. There is no dipole correction. Each material's crystal and surface energy, and an insulator's band edges, were calculated once beforehand, and aren't among this design's timed runs.", "check_against_measurements": {"summary": "The work of adhesion was compared with published wetting, mostly read at second hand (Harding 1970, Ogino 1973, Li 1992, Gladkikh 2015, and others). Nearly all is of liquid drops, whose works were divided by 0.78, the median ratio of the liquids' measured tensions to the calculated surface energies. On 46 pairs, changes were 0.73 J/m² off, against 0.84 for predicting none, but changes of substrate alone were no better than predicting none, and Fe, Co and Ni on silica came out about 1 J/m² too low. So the least change is supported only for a change of metal. A single contact angle, fitted to all pairs, does better, at 0.60. Pairs that reacted in the laboratory were left out, though some are allowed here, such as Ti on MgO. The angle was not scored, and the height and the barrier are unchecked. Three pairs that were found later, on Y₂O₃ and BaTiO₃, were missed by 0.4 to 0.6 J/m², and leave those figures nearly as they are. Only 16 of the listed crystals were compared, so the rest are unchecked, as are films of Sb, Bi and compounds.", "properties": {"work of adhesion": {"bar": "missed, with an error in a change of 0.73 J/m² where at most 0.45 was allowed, and 73% of signs right where 80% were needed", "least_change_taken_as_resolved": "0.8 J/m²"}}, "failed": {"a work of adhesion's change between two substrates": "an error in a change of 0.68 J/m², against a bar of 0.45 and 0.60 for predicting no change"}}, "known_limit": "The work to part is the strained film's, while the metal's surface energy is the unstrained one. The contact angle, the cap on the work of adhesion and any interface energy therefore mix the two, and may be biased where the strain changes the film's area by over 5%, as it does in this cell. The size of that bias wasn't calculated.", "warnings": ["To fit the cell, the film is strained by over 7% in one direction, far more than a thick film would hold. The work to part is that strained film's, while the metal's surface energy, which sets the contact angle and caps the work of adhesion, is the unstrained one."], "work_of_adhesion_J_per_m2": 0.82, "work_to_part_J_per_m2": 0.82, "work_to_part_before_sides_relax_J_per_m2": 0.92, "work_to_part_by_PET_MAD_J_per_m2": 0.42, "contact_angle_degrees": 109, "metal_surface_energy_J_per_m2": 1.22, "ceramic_surface_energy_mean_of_both_faces_J_per_m2": 1.4, "first_layer_above_highest_ceramic_atom_angstrom": 2.23, "first_layer_to_nearest_ceramic_atom": {"Au–O": {"least_angstrom": 2.27, "mean_angstrom": 3.21}, "Au–Y": {"least_angstrom": 3.03, "mean_angstrom": 3.73}, "Au–Si": {"least_angstrom": 3.41, "mean_angstrom": 4.53}}, "in_the_top_angstrom_of_a_cell_of_the_bare_face": "4 O and 2 Y", "area_angstrom2": 75.7, "film_principal_strains": [0.0394, -0.0901], "angle_as_laid_between_film_shortest_in_plane_bond_and_face_shortest_repeat_degrees": 16.8, "k_mesh": [3, 3, 1], "electron_barrier_with_HSE06_edges_eV": 3.96, "ceramic_HSE06_gap_on_its_mesh_eV": 6.59, "barrier_range_over_the_middle_atoms_eV": 0.63, "barrier_definition": "The bulk's HSE06 conduction edge, lined up on the electrostatic potential at the slab's middle atoms, less the slab's r²SCAN+rVV10 Fermi level. The range is the span of those atoms' line-ups. That span is between single sites of a thin, relaxed slab, and isn't the mean's error. In 173 test designs the innermost atoms alone moved the mean by at most about 0.25 eV.", "bulk_HSE06_and_r2SCAN_edges_seconds_on_16_CPUs": 223, "crystals": ["Y₂SiO₅ is indexed in C2/c, with a = 14.403 Å, b = 6.693 Å, c = 10.373 Å, β = 122.2°, as DFT relaxed it. It started from the Crystallography Open Database's entry 1542007, which PET-MAD relaxed first."], "structure_relaxed_by_PET_MAD": {"cell_angstrom": [[0.085, 7.94, 0.0], [-9.538, 0.0, 0.0], [0.0, 0.0, 31.365]], "elements": ["O", "O", "Y", "O", "O", "Y", "O", "Si", "O", "Y", "Y", "O", "O", "O", "Si", "O", "O", "Si", "O", "O", "O", "Y", "Y", "O", "Si", "O", "Y", "O", "O", "Y", "O", "O", "O", "O", "Y", "O", "O", "Y", "O", "Si", "O", "Y", "Y", "O", "O", "O", "Si", "O", "O", "Si", "O", "O", "O", "Y", "Y", "O", "Si", "O", "Y", "O", "O", "Y", "O", "O", "Au", "Au", "Au", "Au", "Au", "Au", "Au", "Au", "Au", "Au", "Au", "Au", "Au", "Au", "Au", "Au", "Au", "Au", "Au", "Au", "Au", "Au", "Au", "Au", "Au", "Au", "Au", "Au", "Au", "Au", "Au", "Au", "Au", "Au", "Au", "Au", "Au", "Au", "Au", "Au", "Au", "Au", "Au", "Au"], "positions_angstrom": [[-7.999, 5.93, 5.5], [-3.49, 0.671, 5.676], [-0.515, 5.414, 5.823], [-5.55, 6.91, 6.27], [-6.074, 1.439, 6.547], [-7.879, 0.114, 6.346], [-2.186, 4.026, 6.318], [-4.835, 0.364, 6.511], [-0.557, 7.296, 6.732], [-6.557, 5.156, 7.059], [-1.949, 1.122, 7.151], [-9.173, 1.95, 7.126], [-9.205, 4.611, 7.642], [-4.619, 4.204, 7.642], [-2.986, 4.218, 7.715], [-4.214, 0.438, 8.06], [-7.638, 6.921, 8.176], [-8.74, 3.122, 8.179], [-7.147, 3.366, 8.405], [-2.71, 2.829, 8.592], [-2.463, 5.534, 8.537], [-0.366, 6.321, 9.042], [-5.153, 2.339, 9.008], [-1.608, 0.215, 9.237], [-7.025, 7.272, 9.664], [-9.395, 2.911, 9.652], [-3.55, 7.168, 9.814], [-5.685, 6.387, 9.869], [-6.86, 0.904, 9.85], [-1.734, 2.018, 10.497], [-8.217, 6.623, 10.564], [-3.86, 1.212, 10.728], [-5.661, 3.324, 10.953], [-1.222, 5.771, 11.078], [-7.747, 2.471, 11.178], [-2.667, 3.59, 11.836], [-3.734, 6.057, 11.855], [-5.894, 5.289, 11.892], [-0.077, 1.511, 12.012], [-2.395, 5.155, 12.03], [-7.911, 4.27, 12.465], [-4.339, 2.177, 12.705], [-9.077, 6.099, 12.684], [-6.968, 6.923, 13.155], [-6.757, 1.692, 13.077], [-2.345, 1.122, 13.229], [-0.751, 1.352, 13.482], [-1.769, 5.484, 13.519], [-5.361, 4.088, 13.669], [-6.503, 0.301, 13.949], [-4.871, 0.288, 14.04], [-0.251, 7.82, 14.086], [-0.311, 2.563, 14.483], [-7.593, 3.366, 14.563], [-2.837, 7.277, 14.592], [-8.851, 5.153, 14.952], [-4.63, 4.151, 15.152], [-7.31, 0.545, 15.33], [-1.552, 4.304, 15.414], [-3.42, 3.062, 15.013], [-3.858, 5.538, 15.442], [-8.838, 7.063, 15.928], [-5.935, 3.827, 16.08], [-1.44, 6.509, 16.192], [-2.355, 9.018, 18.42], [-1.445, 14.053, 18.469], [-0.577, 11.144, 18.312], [-4.955, 9.666, 18.458], [-4.128, 6.863, 18.389], [-3.166, 11.817, 18.458], [-7.528, 10.434, 18.462], [-6.732, 7.527, 18.416], [-5.747, 12.586, 18.374], [-9.296, 8.338, 18.637], [-8.351, 13.269, 18.532], [-2.079, 10.601, 20.995], [-1.247, 7.723, 21.012], [-0.329, 12.772, 20.971], [-4.67, 11.329, 20.971], [-3.842, 8.427, 20.987], [-2.906, 13.498, 20.927], [-7.256, 12.047, 20.996], [-6.43, 9.157, 20.99], [-5.505, 14.184, 20.913], [-9.021, 9.922, 21.048], [-8.178, 6.994, 21.031], [-1.756, 12.264, 23.498], [-0.92, 9.377, 23.498], [-0.084, 6.49, 23.498], [-4.35, 12.986, 23.498], [-3.513, 10.099, 23.498], [-2.677, 7.212, 23.498], [-6.943, 13.708, 23.498], [-6.107, 10.821, 23.498], [-5.27, 7.933, 23.498], [-8.7, 11.543, 23.498], [-7.864, 8.655, 23.498], [-2.37, 8.896, 25.865], [-1.449, 13.949, 25.865], [-0.613, 11.061, 25.865], [-4.964, 9.618, 25.865], [-4.127, 6.73, 25.865], [-3.206, 11.783, 25.865], [-7.557, 10.34, 25.865], [-6.721, 7.452, 25.865], [-5.8, 12.505, 25.865], [-9.314, 8.174, 25.865], [-8.393, 13.227, 25.865]]}, "structure_relaxed_by_DFT": {"cell_angstrom": [[0.085, 7.94, 0.0], [-9.538, 0.0, 0.0], [0.0, 0.0, 31.365]], "elements": ["O", "O", "Y", "O", "O", "Y", "O", "Si", "O", "Y", "Y", "O", "O", "O", "Si", "O", "O", "Si", "O", "O", "O", "Y", "Y", "O", "Si", "O", "Y", "O", "O", "Y", "O", "O", "O", "O", "Y", "O", "O", "Y", "O", "Si", "O", "Y", "Y", "O", "O", "O", "Si", "O", "O", "Si", "O", "O", "O", "Y", "Y", "O", "Si", "O", "Y", "O", "O", "Y", "O", "O", "Au", "Au", "Au", "Au", "Au", "Au", "Au", "Au", "Au", "Au", "Au", "Au", "Au", "Au", "Au", "Au", "Au", "Au", "Au", "Au", "Au", "Au", "Au", "Au", "Au", "Au", "Au", "Au", "Au", "Au", "Au", "Au", "Au", "Au", "Au", "Au", "Au", "Au", "Au", "Au", "Au", "Au", "Au", "Au"], "positions_angstrom": [[-7.999, 5.93, 5.5], [-3.49, 0.671, 5.676], [-0.515, 5.414, 5.823], [-5.55, 6.91, 6.27], [-6.074, 1.439, 6.547], [-7.879, 0.114, 6.346], [-2.186, 4.026, 6.318], [-4.835, 0.364, 6.511], [-0.557, 7.296, 6.732], [-6.557, 5.156, 7.059], [-1.949, 1.122, 7.151], [-9.173, 1.95, 7.126], [-9.205, 4.611, 7.642], [-4.619, 4.204, 7.642], [-2.986, 4.218, 7.715], [-4.214, 0.438, 8.06], [-7.638, 6.921, 8.176], [-8.74, 3.122, 8.179], [-7.147, 3.366, 8.405], [-2.71, 2.829, 8.592], [-2.463, 5.534, 8.537], [-0.366, 6.321, 9.042], [-5.153, 2.339, 9.008], [-1.608, 0.215, 9.237], [-7.025, 7.272, 9.664], [-9.395, 2.911, 9.652], [-3.55, 7.168, 9.814], [-5.685, 6.387, 9.869], [-6.86, 0.904, 9.85], [-1.734, 2.018, 10.497], [-8.217, 6.623, 10.564], [-3.86, 1.212, 10.728], [-5.649, 3.336, 10.958], [-1.21, 5.763, 11.079], [-7.741, 2.487, 11.159], [-2.672, 3.596, 11.841], [-3.726, 6.066, 11.865], [-5.883, 5.294, 11.892], [-0.071, 1.537, 12.01], [-2.388, 5.159, 12.033], [-7.891, 4.277, 12.464], [-4.342, 2.188, 12.684], [-9.066, 6.099, 12.665], [-6.965, 6.922, 13.193], [-6.74, 1.693, 13.044], [-2.34, 1.152, 13.243], [-0.74, 1.361, 13.477], [-1.757, 5.488, 13.519], [-5.348, 4.084, 13.681], [-6.489, 0.322, 13.944], [-4.86, 0.31, 14.036], [-0.246, 7.82, 14.065], [-0.291, 2.559, 14.49], [-7.572, 3.355, 14.546], [-2.829, 7.289, 14.575], [-8.821, 5.145, 14.93], [-4.624, 4.191, 15.167], [-7.301, 0.618, 15.319], [-1.521, 4.305, 15.4], [-3.408, 3.107, 15.071], [-3.886, 5.599, 15.445], [-8.782, 7.061, 15.872], [-5.944, 3.88, 16.085], [-1.392, 6.492, 16.159], [-2.364, 9.004, 18.337], [-1.465, 14.042, 18.39], [-0.578, 11.121, 18.294], [-4.962, 9.634, 18.37], [-4.146, 6.848, 18.332], [-3.17, 11.797, 18.401], [-7.537, 10.404, 18.44], [-6.746, 7.51, 18.372], [-5.764, 12.556, 18.325], [-9.311, 8.317, 18.577], [-8.376, 13.269, 18.484], [-2.085, 10.589, 20.897], [-1.254, 7.714, 20.907], [-0.336, 12.763, 20.878], [-4.673, 11.326, 20.849], [-3.845, 8.422, 20.871], [-2.908, 13.494, 20.824], [-7.257, 12.045, 20.888], [-6.428, 9.163, 20.884], [-5.504, 14.176, 20.814], [-9.023, 9.916, 20.95], [-8.176, 6.99, 20.928], [-1.782, 12.256, 23.309], [-0.946, 9.369, 23.309], [-0.11, 6.481, 23.309], [-4.375, 12.978, 23.309], [-3.539, 10.091, 23.309], [-2.703, 7.203, 23.309], [-6.969, 13.7, 23.309], [-6.132, 10.812, 23.309], [-5.296, 7.925, 23.309], [-8.726, 11.534, 23.309], [-7.89, 8.647, 23.309], [-2.396, 8.888, 25.676], [-1.475, 13.941, 25.676], [-0.639, 11.053, 25.676], [-4.989, 9.61, 25.676], [-4.153, 6.722, 25.676], [-3.232, 11.775, 25.676], [-7.583, 10.331, 25.676], [-6.747, 7.444, 25.676], [-5.826, 12.497, 25.676], [-9.34, 8.166, 25.676], [-8.419, 13.219, 25.676]]}, "run_times": ["search of a film's placings with PET-MAD (108 atoms): 94 s on 16 vCPUs (AMD EPYC).", "r²SCAN+rVV10 relaxation of a slab, 5 runs (44 to 108 atoms): 80 to 247 s each on 16 vCPUs (AMD EPYC, Intel Xeon).", "r²SCAN+rVV10 levels of a slab (108 atoms): 140 s on 16 vCPUs (AMD EPYC)."]}